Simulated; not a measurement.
{"formula": "PbCdTeO6", "space_group": "P-31c", "property": "relaxed structure and formation energy", "method": {"name": "r²SCAN", "program": "dft", "known_error": "On oxides and halides in our tests, it missed measured formation enthalpies by 0.07 eV per atom and volumes by 1% on average. Its competing phases and elements may have used any of our builds. Put on one zero, their energies agreed within 0.13 meV per atom in nine of ten, but about one magnetic run in fifty ended in another state."}, "notes": ["A learned potential took the relaxation's first steps, and DFT finished it. No distortion of lower symmetry was looked for, except any that an order of spins or orbitals brings, so the crystal may be unstable against one.", "The values with spin–orbit coupling rest on a further run, with no atom moved. All the others leave it out. In our tests on four compounds of Pb, formation energies lay 0.12 eV per atom below measured enthalpies on average without the coupling, and 0.03 below with it.", "The hull is built from a list of measured and predicted phases of these elements, in the same method. Most of those were relaxed by a learned potential and then loosely by DFT, which in a few left the potential's cell as it was.", "Without spin–orbit coupling, which lowers free atoms of Tl, Pb, Bi and Po, the cohesive energy is too high.", "The formation energy is relative to fcc Pb, hcp Cd, trigonal Te and O₂ molecules.", "Our list of phases has no other structure of this formula, so none was compared.", "The gap of an oxide of Zn, Cd, In or tetravalent Sn in r²SCAN is often half the real one."], "values": {"formation_energy_eV_per_atom": -1.111, "energy_above_hull_meV_per_atom": 20, "cohesive_energy_eV_per_atom": 3.69, "band_gap_eV": 1.18, "gap_is_direct": false, "least_direct_gap_eV": 1.34, "density_g_per_cm3": 7.48, "volume_Å3_per_atom": 13.41, "magnetic_order": "none", "formation_energy_with_spin_orbit_eV_per_atom": -1.075, "band_gap_with_spin_orbit_eV": 1.19, "least_direct_gap_with_spin_orbit_eV": 1.34, "dimensions_of_bonding": 3, "is_polar": false, "nearest_neighbours_Å": {"Te–O": 1.94, "Pb–O": 2.17, "Cd–O": 2.34}, "neighbours": {"Pb": "6 O at 2.17 Å [PbO₆ octahedron, angles 75 to 97°]", "Cd": "6 O at 2.34 Å [CdO₆ octahedron, angles 87 to 93°]", "Te": "6 O at 1.94 Å [TeO₆ octahedron]", "O": "1 Te at 1.94 Å, 1 Pb at 2.17 Å and 1 Cd at 2.34 Å"}, "shortest_distances_of_other_pairs_Å": {"Pb–Cd": 3.93}, "lowest_mixture_of_other_formulas": [{"formula": "Cd3TeO6", "space_group": "R-3", "share_of_atoms": 0.37, "formation_energy_eV_per_atom": -1.315, "structure_is_from": "OQMD"}, {"formula": "Pb2TeO6", "space_group": "P-31c", "share_of_atoms": 0.333, "formation_energy_eV_per_atom": -1.129, "structure_is_by_analogy": true}, {"formula": "PbTeO4", "space_group": "C2/c", "share_of_atoms": 0.222, "formation_energy_eV_per_atom": -1.194, "structure_is_from": "OQMD"}, {"formula": "O2", "space_group": "C2/m", "share_of_atoms": 0.074, "formation_energy_eV_per_atom": -0.028, "structure_is_from": "the Materials Project"}], "energy_above_that_mixture_meV_per_atom": 20}, "structure": {"cell": {"a": 5.428, "c": 9.458}, "sites": [["Pb", "2c", "1/3", "2/3", 0.25], ["Cd", "2b", 0, 0, 0], ["Te", "2d", "2/3", "1/3", 0.25], ["O", "12i", 0.0327, 0.3771, 0.6346]], "relaxed_in": "r²SCAN", "before_relaxation": {"source": "a calculated one from the Alexandria database", "space_group": "P-31c", "cell": {"a": 5.5, "c": 9.655}, "sites": [["Pb", "2c", "1/3", "2/3", 0.25], ["Cd", "2b", 0, 0, 0], ["Te", "2d", "2/3", "1/3", 0.25], ["O", "12i", 0.0325, 0.378, 0.6347]]}}, "notes_on_the_results": {"notes": ["Through its 6 O, Pb shares edges with 3 Te, and corners with 6 Cd. Through its 6 O, Cd shares corners with 6 Pb and 6 Te. Through its 6 O, Te shares edges with 3 Pb, and corners with 6 Cd.", "No moments survive from a start with parallel spins.", "The band gap is indirect, from M to Γ. The least direct gap lies at Γ."]}, "run_times": {"relaxation_and_ground_state": ["The learned potential PET-MAD, first guess at the structure, which DFT may not use (18 atoms): 12 s on 4 vCPUs (Intel Xeon).", "r²SCAN single point, 3 runs (18 atoms): from 6 s (48 k-points, spin-polarised) to 8 s (196 k-points) on 4 vCPUs, summing to 21 s.", "r²SCAN relaxation (18 atoms, 48 k-points, 6 steps): 7 s on 4 vCPUs (AMD EPYC).", "r²SCAN single point with band energies (18 atoms, 48 k-points, bands at 52 k-points): 13 s on 16 vCPUs (Intel Xeon).", "r²SCAN single point with band energies (18 atoms, 48 k-points, bands at 9 k-points): 12 s on 4 vCPUs (Intel Xeon).", "r²SCAN+SOC single point with band energies (18 atoms, 48 k-points, bands at 9 k-points): 14 s on 16 vCPUs (Intel Xeon).", "Together these used 11 vCPU-minutes."]}}